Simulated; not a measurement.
{"formula": "Cu2NiV3(PO4)6", "space_group": "P1", "property": "relaxed structure and formation energy", "method": {"name": "r²SCAN+U (U = 2.4 eV on Ni and 1 eV on V)", "program": "dft", "known_error": "On oxides and halides with a U in our tests, it missed measured formation enthalpies by 0.03 eV per atom and volumes by 1% on average. Its competing phases and elements may have used any of our builds. Put on one zero, their energies agreed within 0.13 meV per atom in nine of ten, but about one magnetic run in fifty ended in another state."}, "notes": ["A learned potential took the relaxation's first steps, and DFT finished it. No distortion of lower symmetry was looked for, except any that an order of spins or orbitals brings, so the crystal may be unstable against one.", "The hull is built from a list of measured and predicted phases of these elements, in the same method. Most of those were relaxed by a learned potential and then loosely by DFT, which in a few left the potential's cell as it was.", "The energies of the metals with a U, and of O₂, F₂ and Cl₂, each have a shift that is fitted to measured formation enthalpies.", "A label such as Cu1 counts that element's sites, in the structure's order.", "The formation energy is relative to fcc Cu, Ni's fitted energy, V's fitted energy, black P (measured enthalpies usually start from red P or else from white P, which lies higher) and O₂'s fitted energy.", "r²SCAN binds monovalent Cu in oxides too weakly against divalent Cu and the metal, by about 0.1 eV for each Cu atom in our test against measurement. So it makes Cu₂O unstable against CuO and Cu, though the real one is stable.", "r²SCAN+U can choose the wrong magnetic order, or give one to a crystal that really has none.", "With a U, an order of the d orbitals can distort a crystal far more than it really does."], "caution": "Some of these results are doubtful; see the notes after them.", "values": {"formation_energy_eV_per_atom": -2.202, "energy_above_hull_meV_per_atom": 52, "band_gap_eV": 0.2, "gap_is_direct": false, "least_direct_gap_eV": 0.21, "density_g_per_cm3": 3.56, "volume_Å3_per_atom": 11.78, "magnetic_order": "ferrimagnetic", "kind_of_order_is_decided_in_this_method": false, "net_moment_μB_per_formula_unit": 3.0, "dimensions_of_bonding": 3, "is_polar": true, "nearest_neighbours_Å": {"P–O": 1.48, "V–O": 1.81, "Ni–O": 1.95, "Cu–O": 2.02}, "neighbours": {"Cu1": "6 O at 2.02 to 2.39 Å", "Cu2": "6 O (4 at 2.04 to 2.09 and 2 at 2.36 to 2.42 Å)", "Ni": "6 O at 1.95 to 2.15 Å [NiO₆ octahedron, angles 75 to 101°]", "V1 and V2": "6 O at 1.84 to 2.07 Å [VO₆ octahedron, uneven bonds, angles 74 to 100°]", "V3": "6 O at 1.81 to 2.01 Å [VO₆ octahedron, uneven bonds, angles 77 to 98°]", "P1, P2, P3, P4, P5 and P6": "4 O at 1.48 to 1.57 Å", "O1, O3, O7, O18, O23 and O24": "1 P at 1.56 to 1.57 Å, 1 V at 2.00 to 2.07 Å and 1 Cu at 2.04 to 2.09 Å", "O2, O17 and O22": "1 P at 1.50 to 1.52 Å, 1 Cu at 2.02 to 2.25 Å and 1 Ni at 2.01 to 2.15 Å", "O4, O8 and O21": "1 P at 1.55 Å, 1 V at 1.86 to 1.91 Å (P–O–V 135 to 142°) and 1 Cu at 2.36 to 2.42 Å", "O5, O6, O9, O10, O12, O13, O14, O15 and O19": "1 P at 1.51 to 1.56 Å and 1 V at 1.81 to 1.92 Å (P–O–V 151 to 157°)", "O11, O16 and O20": "1 P at 1.48 Å and 1 Ni at 1.95 to 1.99 Å (P–O–Ni 147 to 152°)"}, "shortest_distances_of_other_pairs_Å": {"Cu–Ni": 2.81, "Cu–V": 2.89}, "lowest_mixture_of_other_formulas": [{"formula": "Ni(VO)2(PO4)2", "space_group": "P2_1/c", "share_of_atoms": 0.417, "formation_energy_eV_per_atom": -2.372, "structure_is_from": "the Materials Project"}, {"formula": "Cu2P2O7", "space_group": "C2/c", "share_of_atoms": 0.306, "formation_energy_eV_per_atom": -1.905, "structure_is_from": "the Materials Project"}, {"formula": "VP2O7", "space_group": "P-1", "share_of_atoms": 0.278, "formation_energy_eV_per_atom": -2.462, "structure_is_from": "Alexandria"}], "energy_above_that_mixture_meV_per_atom": 52}, "structure": {"cell": {"a": 8.217, "b": 8.256, "c": 8.513, "alpha": 92.46, "beta": 117.81, "gamma": 118.17}, "sites": [["Cu", "1a", 0, 0, 0], ["Cu", "1a", 0.0042, 0.5032, 0.5056], ["Ni", "1a", 0.7255, 0.1405, 0.8647], ["V", "1a", 0.293, 0.8634, 0.1483], ["V", "1a", 0.2954, 0.3609, 0.6519], ["V", "1a", 0.7235, 0.649, 0.364], ["P", "1a", 0.2183, 0.9573, 0.7587], ["P", "1a", 0.2225, 0.4537, 0.9729], ["P", "1a", 0.4922, 0.7497, 0.5405], ["P", "1a", 0.5272, 0.2533, 0.4728], ["P", "1a", 0.7963, 0.5526, 0.0397], ["P", "1a", 0.8034, 0.0487, 0.2599], ["O", "1a", 0.024, 0.7559, 0.5951], ["O", "1a", 0.055, 0.2584, 0.9654], ["O", "1a", 0.182, 0.9541, 0.924], ["O", "1a", 0.1877, 0.4364, 0.7766], ["O", "1a", 0.1948, 0.6218, 0.0105], ["O", "1a", 0.1997, 0.1226, 0.6946], ["O", "1a", 0.3091, 0.5888, 0.5616], ["O", "1a", 0.3399, 0.0883, 0.2797], ["O", "1a", 0.373, 0.809, 0.3799], ["O", "1a", 0.3999, 0.3219, 0.5144], ["O", "1a", 0.4274, 0.9756, 0.8142], ["O", "1a", 0.4522, 0.5104, 0.1238], ["O", "1a", 0.5758, 0.0104, 0.1916], ["O", "1a", 0.5758, 0.5152, 0.8806], ["O", "1a", 0.5912, 0.6588, 0.4813], ["O", "1a", 0.6536, 0.2019, 0.6275], ["O", "1a", 0.6843, 0.9062, 0.7277], ["O", "1a", 0.6936, 0.4117, 0.4344], ["O", "1a", 0.8263, 0.8966, 0.3456], ["O", "1a", 0.8285, 0.3937, 0.0155], ["O", "1a", 0.8331, 0.5914, 0.2374], ["O", "1a", 0.8406, 0.0452, 0.1009], ["O", "1a", 0.9763, 0.7544, 0.0547], ["O", "1a", 0.9782, 0.2503, 0.4223]], "relaxed_in": "r²SCAN+U (U = 2.4 eV on Ni and 1 eV on V)", "before_relaxation": {"source": "a calculated one from the Materials Project", "space_group": "R3", "cell": {"a": 8.611, "c": 20.968}, "sites": [["Cu", "3a", 0, 0, 0], ["Cu", "3a", 0, 0, 0.4969], ["Ni", "3a", 0, 0, 0.1389], ["V", "3a", 0, 0, 0.3537], ["V", "3a", 0, 0, 0.6399], ["V", "3a", 0, 0, 0.8557], ["P", "9b", 0.0008, 0.7095, 0.747], ["P", "9b", 0.0431, 0.3756, 0.9131], ["O", "9b", 0.011, 0.2063, 0.1856], ["O", "9b", 0.0187, 0.1824, 0.9187], ["O", "9b", 0.0275, 0.8397, 0.4168], ["O", "9b", 0.1446, 0.4727, 0.975], ["O", "9b", 0.1451, 0.6705, 0.4746], ["O", "9b", 0.1558, 0.6737, 0.3542], ["O", "9b", 0.167, 0.4872, 0.2477], ["O", "9b", 0.1687, 0.6948, 0.7387]]}}, "notes_on_the_results": {"notes": ["The crystal's relaxation began in space group R3 with 36 atoms in the primitive cell, and didn't keep that symmetry.", "Through its 6 O, Cu1 shares faces with 1 Ni and 1 V, and corners with 6 P. Through its 6 O, Cu2 shares faces with 2 V, and corners with 6 P. Through its 6 O, Ni shares a face with 1 Cu, and corners with 6 P. Through its 6 O, each V shares a face with 1 Cu, and corners with 6 P. Through its 4 O, each P shares corners with 2 Cu, 1 Ni and 3 V.", "No other structure of this formula was found to lie lower.", "The magnetic order is undecided, since the lowest states are too close to rank with confidence.", "The starting structure's symmetry leaves electrons in a partly filled degenerate level, so strains that split it were tried too, and led to this state.", "Occupations of the d shells' natural orbitals, out of 1 for each spin, with U = 2.4 eV on Ni and 1 eV on V: Ni, majority 1.00 × 3, 0.99 × 2 and minority 1.00 × 3, 0.13, 0.11; V2, majority 0.98, 0.32, 0.28, 0.24, 0.23 and minority 0.28, 0.26, 0.19, 0.18, 0.11; V3, majority 0.98, 0.33, 0.28, 0.25, 0.23 and minority 0.29, 0.26, 0.19, 0.17, 0.11; V1, majority 0.98, 0.32, 0.28, 0.24 × 2 and minority 0.28, 0.26, 0.18, 0.17, 0.10.", "The electrons with a U may settle in several states, and this is the lowest that a search found in this cell. The orbitals with a U have less symmetry than the starting structure, and the atoms were free to follow.", "The band gap is indirect, from the zone-boundary point k = (0, 0.5, 0) to the zone-boundary point k = (0.5, −0.5, 0). Both edges of the gap belong to the majority spin. The least direct gap within one spin lies at the zone-boundary point k = (−0.5, 0.5, 0.5). Here k is in the reciprocal axes of the conventional cell.", "The crystal has moments on Cu, which has no U, and in our tests on such compounds so narrow a gap in r²SCAN+U was typically a seventh of HSE06's."]}, "run_times": {"relaxation_and_ground_state": ["The learned potential PET-OMat, first guess at the structure, which DFT may not use (36 atoms): 16 s on 4 vCPUs (AMD EPYC).", "r²SCAN+U single point, 36 runs (spin-polarised): from 44 s (36 atoms, 50 k-points, light settings) to 10 min (72 atoms, 32 k-points, light settings) on 16 vCPUs (AMD EPYC), summing to 64 min.", "r²SCAN+U search for the lowest filling of the orbitals, 3 runs (36 atoms, spin-polarised, light settings): from 71 s (8 k-points) to 24 min (9 k-points) on 4 vCPUs (AMD EPYC), summing to 31 min.", "r²SCAN+U single point, 98 runs: from 12 s (36 atoms, 4×4×4 k-mesh, light settings) to 8.2 min (72 atoms, 108 k-points, spin-polarised) on 16 vCPUs (AMD EPYC), summing to 2.2 h.", "r²SCAN+U relaxation, 3 runs (36 atoms, 98 k-points, spin-polarised): from 10 min (8 steps) to 17 min (14 steps) on 16 vCPUs (AMD EPYC), summing to 44 min.", "r²SCAN+U relaxation, 8 runs (spin-polarised): from 2.1 min (36 atoms, 48 k-points, 6 steps) to 15 min (72 atoms, 60 k-points, 14 steps) on 16 vCPUs (AMD EPYC), summing to 63 min.", "r²SCAN+U single point with band energies, 3 runs (36 atoms, 120 k-points, spin-polarised): from 2.0 min (bands at 30 k-points) to 3.7 min (bands at 231 k-points) on 16 vCPUs (AMD EPYC), summing to 8.0 min.", "Together these used 86 vCPU-hours."]}}